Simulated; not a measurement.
{"formula": "YVO3", "space_group": "C2/c", "property": "dielectric response", "method": {"name": "r²SCAN+U (U = 1 eV on V) finite displacements for the vibrations and the Born charges, by forces and Berry phases, and HSE06 perturbation theory for the electronic permittivity, at 0 K, in its magnetic order and averaged over that order's domains", "program": "dft", "known_error": "In our tests of this method on magnetic insulators in which HSE06 gave a value, most of them with a U, the electronic permittivity was typically 5% from the measured one (12 crystals, whose mean errors reached 10%), and the static one typically 7% (15, many measured at room temperature, whose mean errors reached 21%)."}, "notes": ["Perturbation theory here doesn't take r²SCAN with spin, so the electronic permittivity is HSE06's, on the same structure.", "The indices and the reflectance, at normal incidence, hold well below the gap and above the vibrations, and the polarisability is by Clausius and Mossotti's relation. A single permittivity is a mean over directions, and the single index and the reflectance follow from the mean electronic permittivity. The principal indices are listed lowest first, and the birefringence is their spread.", "Tensors have x along a and y in the plane of a and b, and a Born tensor is that of the atom at its site's listed position, with a row for each direction of the field. An element's sites are numbered in the structure's order.", "The listed frequencies are harmonic, at Γ and transverse, with each degenerate set given once. Stability away from Γ wasn't calculated.", "The remaining notes are on the crystal's structure and ground state.", "In our tests on oxides, the gap in r²SCAN with a U missed measured ones by 0.5 eV on average, and was about as often too wide as too narrow.", "r²SCAN+U can choose the wrong magnetic order, or give one to a crystal that really has none."], "caution": "Some of these results are doubtful; see the notes after them.", "structure": {"cell": {"a": 9.627, "b": 5.501, "c": 9.219, "beta": 110.49}, "sites": [["Y", "8f", 0.1418, 0.1905, 0.6338], ["V", "4c", 0.25, 0.25, 0], ["V", "4e", 0, 0.2814, 0.25], ["O", "8f", 0.0667, 0.2266, 0.0702], ["O", "8f", 0.1484, 0.4596, 0.8252], ["O", "8f", 0.1706, 0.0411, 0.3653]], "relaxed_in": "r²SCAN+U (U = 1 eV on V)", "starting_structure": "a calculated one from the Alexandria database"}, "values": {"static_permittivity": 17.6, "electronic_permittivity": 4.69, "ionic_permittivity": 12.9, "refractive_index": 2.17, "principal_refractive_indices": [2.133, 2.167, 2.195], "birefringence": 0.062, "reflectance_below_the_gap": 0.136, "electronic_polarisability_Å3_per_formula_unit": 7.53, "static_permittivity_tensor": [[15.6, 0, -0.7], [0, 17.8, 0], [-0.7, 0, 19.3]], "electronic_permittivity_tensor": [[4.59, 0, 0.1], [0, 4.69, 0], [0.1, 0, 4.78]], "born_charges_e": [{"site": "Y", "mean": 3.9, "tensor": [[3.73, 0, 0.29], [0.05, 3.94, 0.1], [0.34, -0.04, 4.03]]}, {"site": "V1", "mean": 3.7, "tensor": [[3.08, -0.05, 0.41], [0.1, 4.05, -0.1], [0.22, -0.36, 3.97]]}, {"site": "V2", "mean": 3.59, "tensor": [[4.0, 0, -0.49], [0, 3.13, 0], [-0.03, 0, 3.64]]}, {"site": "O1", "mean": -2.53, "tensor": [[-2.93, 0.19, 0.36], [0.14, -1.87, -0.22], [0.41, -0.19, -2.8]]}, {"site": "O2", "mean": -2.54, "tensor": [[-2.33, 0.64, -0.45], [0.34, -2.72, 0.36], [-0.7, 0.75, -2.58]]}, {"site": "O3", "mean": -2.47, "tensor": [[-2.01, 0.22, -0.17], [0.29, -2.94, 0.63], [-0.15, 0.43, -2.45]]}], "infrared_active_frequencies_cm-1": [130, 139, 141, 195, 199, 212, 245, 254, 263, 273, 293, 321, 335, 339, 345, 346, 362, 365, 381, 399, 405, 415, 459, 499, 514, 514, 546, 574, 579, 705], "permittivity_that_each_adds": [0.0, 0.08, 0.51, 1.85, 1.67, 0.52, 0.29, 0.0, 0.11, 0.2, 0.02, 0.57, 0.0, 0.78, 0.57, 0.69, 0.6, 0.38, 0.63, 0.06, 1.09, 0.5, 0.63, 0.33, 0.02, 0.02, 0.17, 0.29, 0.26, 0.01], "other_optical_frequencies_cm-1": [106, 107, 142, 160, 180, 201, 206, 251, 274, 284, 288, 309, 322, 356, 370, 389, 393, 438, 440, 452, 480, 491, 506, 547, 554, 691, 699], "highest_polar_longitudinal_frequency_cm-1": 738}, "ground_state": {"method": "r²SCAN+U", "program": "dft", "energy_above_hull_meV_per_atom": 50, "magnetic_order": "antiferromagnetic"}, "notes_on_the_results": {"notes": ["Of the 12.9 that the ions add to the mean permittivity, 1.85 comes from the vibration at 195 cm⁻¹ (kinetic energy 43% Y, 33% V and 24% O), 1.67 from that at 199 cm⁻¹ (43% Y, 40% O and 17% V) and 1.09 from that at 405 cm⁻¹ (58% O and 40% V). The lowest vibration that adds 0.1 or more is at 141 cm⁻¹ (75% Y, 15% V and 10% O), and adds 0.51. The polar vibrations' mean frequency, weighted by what each adds and taken over inverse squares, is 260 cm⁻¹.", "The lowest optical vibration's kinetic energy is 63% Y and 29% O, and the highest one's 87% O and 12% V.", "Where the gap without exact exchange is narrow or closed, as it is here, HSE06's electronic permittivity can be far off.", "The structure's symmetry forbids piezoelectricity.", "For comparison, the crystal was relaxed again and calculated wholly in PBEsol, with a U of 2.4 eV on V. Its volume there is 1.5% smaller. Its gap on the k-mesh is then 1.34 eV. That gives a mean electronic permittivity of 6.01 and a static one of 18.4, with the lowest vibration at 111 cm⁻¹. That relaxation, and any run in PBEsol with phonons or Berry phases, count in this record's times, but not in its values.", "The remaining notes are on the crystal's structure and ground state.", "The crystal lies 50 meV per atom above another structure of this formula, a measured one (COD 1531189) in space group Pnma.", "In its magnetic order, a distortion strains the crystal by up to 0.2%, which is averaged out in the structure that is given."]}, "run_times": {"this_property": ["r²SCAN+U finite-difference Γ-point phonons with their ground state (40 atoms, 54 k-points, spin-polarised): 81 min on 16 vCPUs (AMD EPYC).", "r²SCAN+U single point with Berry-phase polarisation, 61 runs (40 atoms, 112 k-points, spin-polarised): 71 s to 4.5 min each on 16 vCPUs, summing to 3.7 h.", "HSE06 single point (40 atoms, 16 k-points, spin-polarised): 55 min on 16 vCPUs (AMD EPYC).", "HSE06 DFPT permittivity and Born charges with their ground state (40 atoms, 16 k-points, further k-points of its own for the field's response, spin-polarised): 18 min on 32 vCPUs (AMD EPYC).", "PBEsol+U single point, 3 runs (40 atoms, spin-polarised): from 15 s (24 k-points) to 51 s (96 k-points) on 16 vCPUs (AMD EPYC), summing to 87 s.", "PBEsol+U search for the lowest filling of the orbitals (40 atoms, 8 k-points, spin-polarised, light settings): 7.3 min on 4 vCPUs (AMD EPYC).", "PBEsol+U relaxation (40 atoms, 24 k-points, spin-polarised, 6 steps): 32 s on 16 vCPUs (AMD EPYC).", "PBEsol+U single point with band energies, 2 runs (40 atoms, 96 k-points, spin-polarised): 33 s (bands at 14 k-points) and 67 s (bands at 68 k-points) on 16 vCPUs (AMD EPYC).", "PBEsol+U DFPT Γ-point phonons, permittivity and Born charges with their ground state (40 atoms, 54 k-points, further k-points of its own for the field's response, spin-polarised): 17 min on 16 vCPUs (AMD EPYC).", "Together these used 110 vCPU-hours."]}}